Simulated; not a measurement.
{"material": "P6₃/mmc Cr₂AlC(0001) on P6/mmm VB₂(10-11)", "family": "joints between two conductors", "design": {"substrate": "VB2", "film": "Cr2AlC", "fit": 1}, "method": "One abrupt interface between two stoichiometric slabs in vacuum, at 0 K, with the film strained to the substrate. Indices are on the axes of each space group's standard setting. Each crystal was relaxed beforehand in r²SCAN+rVV10 in VASP. The learned potential PET-MAD ranked its faces and endings, and with D3 chose the arrangement, and but for magnetic metals and some other magnets set the film's thinning and inner displacements and each slab's far face, which DFT holds as they are. r²SCAN+rVV10 in our DFT code (PAW, 480 eV, dipole correction) relaxed up to 6 Å on each side of the interface, and the same atoms of each slab alone, for up to three pairs of endings. The values are those of the pair with the highest work of separation less the cost of its two cuts, which is the potential's less what the bare slabs gain in DFT.", "check_against_measurements": {"summary": "The works were compared with published values for 30 pairs. The 6 pairs of solid elements, whose values rest on estimated surface energies, were 0.27 J/m² off (root mean square), but the 24 of a metal on a carbide, nitride or boride, mostly measured as liquid drops and then raised by 28% (the median by which the solid metals' calculated surface energies exceed their liquids' measured surface tensions), were 1.3 J/m² too high on average, and their differences hardly beat predicting none (1.15 against 1.26 J/m²). The work functions of 41 faces, nearly all of elements, were 0.31 eV off, and 0.11 eV too low on average. Works between other compounds, and the distance, are unchecked. About a fifth of the library was added after this comparison: most of its magnets, ordered alloys and semimetals, every crystal of over 24 atoms, and those with Pr, Nd or a noble gas.", "properties": {"work of separation": {"bar": "missed, with an error in a change of 1.18 J/m², against a bar of 0.45 and 1.44 for predicting no change", "least_change_taken_as_resolved": "1.45 J/m²"}, "contact potential": {"bar": "missed, with an error in a change of 0.41 eV, against a bar of 0.30 and 0.82 for predicting no change", "least_change_taken_as_resolved": "0.45 eV"}}}, "warnings": ["Cr₂AlC is taken to have no magnetic order, and so has no spin here, whether or not r²SCAN would give it a moment.", "Nothing tests how far the two crystals would react in time, or whether this interface could be grown. Other faces, endings or oxygen contents can give very different values."], "substrate": {"formula": "VB2", "space_group": "P6/mmm", "lattice_lengths_A": [2.986, 2.986, 3.008], "face": "(10-11)", "cells_in_the_ending": 1, "outer_planes_before_relaxing": "B, V at 0.3 Å, B at 0.7 Å, B at 2.0 Å", "on_the_relaxed_bare_face": "each element's outermost atom lies at a depth of 0.0 Å for B and 0.4 Å for V", "bare_work_function_eV": 4.73}, "film": {"formula": "Cr2AlC", "space_group": "P6_3/mmc", "lattice_lengths_A": [2.824, 2.824, 12.603], "face": "(0001)", "cells_in_the_ending": 1, "outer_planes_before_relaxing": "Cr, C at 1.1 Å, Cr at 2.1 Å", "on_the_relaxed_bare_face": "each element's outermost atom lies at a depth of 0.0 Å for Cr, 1.0 Å for C and 4.2 Å for Al", "note": "The lattice lengths are the unstrained crystal's, and the bare levels the strained film's.", "bare_work_function_eV": 4.75}, "fit": "14 cells of Cr₂AlC(0001) on 8 of VB₂(10-11), with [01-10] along [14-5-6], in 94.7 Å² and 256 atoms; the film is strained by +1.8% and −3.8% in the plane and +0.5% along its normal", "values": {"work_of_separation_J_per_m2": 4.82, "shortest_distance_across_A": 2.02, "contact_potential_eV": 0.02}, "standard_errors": {}, "definitions": {"work_of_separation_J_per_m2": "The energy to part the interface into two relaxed slabs, with the film still strained.", "shortest_distance_across_A": "The shortest distance between an atom of the substrate and one of the film.", "contact_potential_eV": "The film's work function less the substrate's, on the bare faces that join."}, "search": ["the learned potential PET-MAD, with D3's dispersion, relaxed 32 placings of 2 pairs of endings, and has a work of separation of 5.11 J/m² for this one", "VB₂ ends, before relaxing and in one cell of its face, in B, V at 0.3 Å, B at 0.7 Å, B at 2.0 Å", "Cr₂AlC ends, before relaxing and in one cell of its face, in Cr, C at 1.1 Å, Cr at 2.1 Å"], "other_endings": [], "bonding": "shortest distance across 2.02 Å (Cr–B, the film's atom first); contacts within 1.17 times their covalent radii and 0.7 Å of both atoms' shortest: Cr–B 20.1 per nm² at 2.02–2.44 Å, Cr–V 12.7 per nm² at 2.37–3.07 Å", "structure": {"cell_A": [[-5.971, 7.933, 0.0], [-5.971, -7.933, 0.0], [0.0, 0.0, 36.0]], "symbols": "B V B B V B B V B B V B B V B B V B B V B B V B B V B B V B B V B B V B B V B B V B B V B B V B B V B B V B B V B B V B B V B B V B B V B B V B B V B B V B B V B B V B B V B B V B B V B B V B B V B B V B B V B B V B B V B B V B B V B B V B B V B B V B B V B B V B B V B B V B B V B B V B Al Cr C Cr Al Cr C Cr Al Cr C Cr Al Cr C Cr Al Cr C Cr Al Cr C Cr Al Cr C Cr Al Cr C Cr Al Cr C Cr Al Cr C Cr Al Cr C Cr Al Cr C Cr Al Cr C Cr Al Cr C Cr Al Cr C Cr Al Cr C Cr Al Cr C Cr Al Cr C Cr Al Cr C Cr Al Cr C Cr Al Cr C Cr Al Cr C Cr Al Cr C Cr Al Cr C Cr Al Cr C Cr Al Cr C Cr Al Cr C Cr Al Cr C Cr", "substrate_atoms": 144, "positions_from_the_learned_potential_A": [[-7.46, -2.75, 6.55], [-7.46, -0.4, 6.98], [-5.97, -2.12, 6.98], [-5.97, -1.06, 8.48], [-7.46, -2.76, 8.85], [-7.46, -0.5, 9.14], [-5.97, -3.34, 10.45], [-5.97, -1.09, 10.77], [-7.46, -2.79, 11.1], [-7.46, -1.67, 12.41], [-5.97, -3.37, 12.72], [-5.97, -1.12, 13.04], [-7.46, -3.96, 14.34], [-7.48, -1.71, 14.64], [-5.97, -3.38, 15.03], [-5.98, -2.3, 16.48], [-7.53, -4.01, 16.51], [-7.52, -1.72, 16.82], [-8.96, 1.21, 6.55], [-8.96, 3.56, 6.98], [-7.46, 1.85, 6.98], [-7.46, 2.91, 8.48], [-8.96, 1.21, 8.85], [-8.96, 3.47, 9.14], [-7.46, 0.62, 10.45], [-7.46, 2.88, 10.77], [-8.96, 1.17, 11.1], [-8.96, 2.3, 12.41], [-7.47, 0.6, 12.7], [-7.46, 2.86, 13.05], [-8.97, 0.02, 14.33], [-8.96, 2.29, 14.69], [-7.48, 0.58, 14.96], [-7.49, 1.66, 16.33], [-8.92, -0.04, 16.51], [-8.93, 2.33, 17.01], [-4.48, -2.75, 6.55], [-4.48, -0.4, 6.98], [-2.99, -2.12, 6.98], [-2.99, -1.06, 8.48], [-4.48, -2.76, 8.85], [-4.48, -0.5, 9.14], [-2.99, -3.34, 10.45], [-2.99, -1.09, 10.77], [-4.48, -2.79, 11.1], [-4.48, -1.67, 12.41], [-2.99, -3.37, 12.72], [-2.98, -1.12, 13.06], [-4.47, -3.94, 14.37], [-4.47, -1.68, 14.69], [-2.98, -3.37, 15.03], [-2.98, -2.29, 16.5], [-4.47, -3.94, 16.57], [-4.49, -1.6, 16.99], [-5.97, 1.21, 6.55], [-5.97, 3.56, 6.98], [-4.48, 1.85, 6.98], [-4.48, 2.91, 8.48], [-5.97, 1.21, 8.85], [-5.97, 3.47, 9.14], [-4.48, 0.62, 10.45], [-4.48, 2.88, 10.77], [-5.97, 1.17, 11.1], [-5.97, 2.3, 12.41], [-4.48, 0.59, 12.71], [-4.48, 2.85, 13.04], [-5.98, 0.01, 14.32], [-5.98, 2.26, 14.67], [-4.49, 0.56, 14.98], [-4.51, 1.61, 16.43], [-6.05, -0.06, 16.47], [-6.01, 2.16, 17.02], [-7.46, 5.18, 6.55], [-1.49, -0.4, 6.98], [-5.97, 5.82, 6.98], [-5.97, 6.87, 8.48], [-7.46, 5.17, 8.85], [-1.49, -0.5, 9.14], [-5.97, 4.59, 10.45], [-5.97, 6.84, 10.77], [-7.46, 5.14, 11.1], [-1.49, -1.67, 12.41], [-5.97, 4.56, 12.71], [-5.97, 6.82, 13.06], [-7.46, 3.99, 14.35], [-1.49, -1.68, 14.7], [-5.96, 4.55, 15.0], [-5.96, 5.67, 16.36], [-7.39, 3.93, 16.52], [-1.48, -1.71, 17.03], [-2.98, 1.21, 6.55], [-2.99, 3.56, 6.98], [-1.49, 1.85, 6.98], [-7.46, -5.03, 8.48], [-2.98, 1.21, 8.85], [-2.99, 3.47, 9.14], [-1.49, 0.62, 10.45], [-7.46, -5.06, 10.77], [-2.99, 1.17, 11.1], [-2.99, 2.3, 12.41], [-1.49, 0.59, 12.72], [-7.46, -5.08, 13.05], [-2.98, 0.01, 14.34], [-2.99, 2.27, 14.62], [-1.47, 0.58, 15.01], [-1.46, 1.66, 16.44], [-2.98, 0.02, 16.51], [-3.0, 2.26, 16.75], [-4.48, 5.18, 6.55], [-10.45, -0.4, 6.98], [-8.96, -2.12, 6.98], [-8.96, -1.06, 8.48], [-4.48, 5.17, 8.85], [-10.45, -0.5, 9.14], [-8.96, -3.34, 10.45], [-8.96, -1.09, 10.77], [-4.48, 5.14, 11.1], [-10.45, -1.67, 12.41], [-8.96, -3.37, 12.71], [-8.96, -1.11, 13.04], [-4.49, 3.97, 14.33], [-10.45, -1.7, 14.68], [-8.98, -3.4, 14.97], [-9.01, -2.34, 16.35], [-4.5, 3.88, 16.53], [-10.42, -1.69, 17.07], [-5.97, -6.72, 6.55], [-5.97, -4.37, 6.98], [-10.45, 1.85, 6.98], [-4.48, -5.03, 8.48], [-5.97, -6.73, 8.85], [-5.97, -4.46, 9.14], [-10.45, 0.62, 10.45], [-4.48, -5.06, 10.77], [-5.97, -6.76, 11.1], [-5.97, -5.64, 12.41], [-10.45, 0.6, 12.72], [-4.48, -5.08, 13.06], [-5.96, -7.91, 14.35], [-5.96, -5.64, 14.7], [-10.44, 0.59, 15.02], [-10.43, 1.7, 16.44], [-11.9, -0.02, 16.53], [-5.96, -5.64, 17.09], [-4.0, 3.33, 29.45], [-5.58, 3.14, 27.27], [-4.59, 1.82, 26.2], [-4.04, 3.34, 25.11], [-5.62, 3.16, 23.0], [-4.01, 3.38, 20.87], [-4.57, 1.85, 19.79], [-5.59, 3.18, 18.79], [-7.84, -2.9, 29.45], [-9.42, -3.09, 27.27], [-8.43, -4.41, 26.2], [-7.88, -2.89, 25.11], [-9.46, -3.07, 23.0], [-7.88, -2.88, 20.88], [-8.4, -4.38, 19.77], [-9.39, -3.0, 18.64], [-5.71, -1.2, 29.45], [-7.28, -1.39, 27.27], [-6.3, -2.71, 26.2], [-5.74, -1.19, 25.11], [-7.33, -1.37, 23.0], [-5.74, -1.15, 20.91], [-6.3, -2.69, 19.83], [-7.25, -1.34, 18.77], [-3.57, 0.5, 29.45], [-5.15, 0.31, 27.27], [-4.17, -1.01, 26.2], [-3.61, 0.51, 25.11], [-5.2, 0.34, 23.01], [-3.61, 0.53, 20.91], [-4.16, -1.02, 19.87], [-5.06, 0.28, 18.66], [-10.4, -1.77, 29.45], [-6.0, 5.97, 27.27], [-5.02, 4.65, 26.2], [-10.43, -1.76, 25.11], [-6.05, 5.99, 23.01], [-10.44, -1.75, 20.88], [-4.99, 4.69, 19.79], [-5.99, 5.93, 18.58], [-8.26, -0.07, 29.45], [-9.84, -0.26, 27.27], [-8.86, -1.58, 26.2], [-8.3, -0.06, 25.11], [-9.88, -0.25, 23.0], [-8.29, -0.02, 20.85], [-8.85, -1.54, 19.79], [-9.93, -0.28, 18.73], [-6.13, 1.63, 29.45], [-7.71, 1.44, 27.27], [-6.73, 0.12, 26.2], [-6.17, 1.64, 25.11], [-7.75, 1.46, 23.0], [-6.17, 1.65, 20.86], [-6.69, 0.17, 19.77], [-7.64, 1.51, 18.52], [-1.01, -0.64, 29.45], [-2.59, -0.83, 27.27], [-7.58, 5.79, 26.2], [-1.05, -0.63, 25.11], [-2.64, -0.81, 23.02], [-1.07, -0.64, 20.9], [-7.58, 5.75, 19.84], [-2.59, -0.91, 18.76], [-10.82, 1.06, 29.45], [-6.43, -7.06, 27.27], [-11.42, -0.44, 26.2], [-10.86, 1.07, 25.11], [-6.48, -7.05, 23.01], [-10.85, 1.05, 20.9], [-11.47, -0.47, 19.81], [-6.45, -7.03, 18.77], [-8.69, 2.76, 29.45], [-4.3, -5.36, 27.27], [-9.29, 1.25, 26.2], [-8.73, 2.77, 25.11], [-4.34, -5.35, 23.02], [-8.73, 2.75, 20.88], [-9.27, 1.24, 19.77], [-4.32, -5.43, 18.69], [-6.56, 4.46, 29.45], [-8.14, 4.27, 27.27], [-7.15, 2.95, 26.2], [-6.6, 4.47, 25.11], [-8.18, 4.28, 23.01], [-6.6, 4.49, 20.88], [-7.18, 2.98, 19.79], [-8.24, 4.3, 18.71], [-7.41, -5.74, 29.45], [-3.02, 2.01, 27.27], [-2.03, 0.69, 26.2], [-7.45, -5.73, 25.11], [-3.07, 2.03, 23.01], [-7.48, -5.71, 20.91], [-2.05, 0.67, 19.81], [-3.0, 2.04, 18.73], [-5.28, -4.04, 29.45], [-6.86, -4.23, 27.27], [-5.87, -5.54, 26.2], [-5.32, -4.03, 25.11], [-6.91, -4.2, 23.02], [-5.32, -4.03, 20.98], [-5.86, -5.57, 19.92], [-6.72, -4.29, 18.77], [-3.15, -2.34, 29.45], [-4.72, -2.53, 27.27], [-3.74, -3.84, 26.2], [-3.18, -2.33, 25.11], [-4.78, -2.5, 23.03], [-3.2, -2.34, 20.95], [-3.77, -3.89, 19.87], [-4.71, -2.57, 18.83]], "relaxed_positions_A": [[-7.46, -2.75, 6.55], [-7.46, -0.4, 6.98], [-5.97, -2.12, 6.98], [-5.97, -1.06, 8.48], [-7.46, -2.76, 8.85], [-7.46, -0.5, 9.14], [-5.97, -3.34, 10.45], [-5.97, -1.09, 10.77], [-7.46, -2.79, 11.1], [-7.46, -1.67, 12.41], [-5.97, -3.37, 12.72], [-5.97, -1.12, 13.05], [-7.46, -3.94, 14.36], [-7.47, -1.7, 14.64], [-5.97, -3.37, 15.06], [-5.95, -2.3, 16.54], [-7.52, -4.0, 16.55], [-7.49, -1.69, 16.81], [-8.96, 1.21, 6.55], [-8.96, 3.56, 6.98], [-7.46, 1.85, 6.98], [-7.46, 2.91, 8.48], [-8.96, 1.21, 8.85], [-8.96, 3.47, 9.14], [-7.46, 0.62, 10.45], [-7.46, 2.88, 10.77], [-8.96, 1.17, 11.1], [-8.96, 2.3, 12.41], [-7.47, 0.6, 12.71], [-7.46, 2.86, 13.06], [-8.97, 0.02, 14.35], [-8.96, 2.29, 14.73], [-7.48, 0.59, 14.98], [-7.49, 1.66, 16.37], [-8.91, -0.06, 16.55], [-8.93, 2.35, 17.05], [-4.48, -2.75, 6.55], [-4.48, -0.4, 6.98], [-2.99, -2.12, 6.98], [-2.99, -1.06, 8.48], [-4.48, -2.76, 8.85], [-4.48, -0.5, 9.14], [-2.99, -3.34, 10.45], [-2.99, -1.09, 10.77], [-4.48, -2.79, 11.1], [-4.48, -1.67, 12.41], [-2.99, -3.37, 12.73], [-2.98, -1.11, 13.07], [-4.47, -3.94, 14.39], [-4.46, -1.67, 14.72], [-2.97, -3.37, 15.05], [-2.97, -2.3, 16.51], [-4.46, -3.95, 16.59], [-4.46, -1.59, 17.04], [-5.97, 1.21, 6.55], [-5.97, 3.56, 6.98], [-4.48, 1.85, 6.98], [-4.48, 2.91, 8.48], [-5.97, 1.21, 8.85], [-5.97, 3.47, 9.14], [-4.48, 0.62, 10.45], [-4.48, 2.88, 10.77], [-5.97, 1.17, 11.1], [-5.97, 2.3, 12.41], [-4.48, 0.6, 12.71], [-4.48, 2.85, 13.05], [-5.98, 0.01, 14.34], [-5.98, 2.26, 14.69], [-4.49, 0.58, 15.01], [-4.5, 1.61, 16.47], [-6.04, -0.06, 16.49], [-6.0, 2.16, 17.05], [-7.46, 5.18, 6.55], [-1.49, -0.4, 6.98], [-5.97, 5.82, 6.98], [-5.97, 6.87, 8.48], [-7.46, 5.17, 8.85], [-1.49, -0.5, 9.14], [-5.97, 4.59, 10.45], [-5.97, 6.84, 10.77], [-7.46, 5.14, 11.1], [-1.49, -1.67, 12.41], [-5.97, 4.57, 12.72], [-5.97, 6.82, 13.07], [-7.46, 3.99, 14.36], [-1.48, -1.68, 14.74], [-5.96, 4.55, 15.03], [-5.96, 5.67, 16.4], [-7.4, 3.92, 16.56], [-1.48, -1.69, 17.06], [-2.98, 1.21, 6.55], [-2.99, 3.56, 6.98], [-1.49, 1.85, 6.98], [-7.46, -5.03, 8.48], [-2.98, 1.21, 8.85], [-2.99, 3.47, 9.14], [-1.49, 0.62, 10.45], [-7.46, -5.06, 10.77], [-2.99, 1.17, 11.1], [-2.99, 2.3, 12.41], [-1.49, 0.6, 12.73], [-7.46, -5.07, 13.06], [-2.97, 0.02, 14.37], [-2.99, 2.28, 14.64], [-1.47, 0.6, 15.04], [-1.46, 1.66, 16.49], [-2.97, 0.02, 16.55], [-2.99, 2.28, 16.79], [-4.48, 5.18, 6.55], [-10.45, -0.4, 6.98], [-8.96, -2.12, 6.98], [-8.96, -1.06, 8.48], [-4.48, 5.17, 8.85], [-10.45, -0.5, 9.14], [-8.96, -3.34, 10.45], [-8.96, -1.09, 10.77], [-4.48, 5.14, 11.1], [-10.45, -1.67, 12.41], [-8.95, -3.37, 12.72], [-8.96, -1.11, 13.05], [-4.49, 3.97, 14.35], [-10.45, -1.7, 14.72], [-8.98, -3.39, 15.0], [-8.99, -2.35, 16.42], [-4.49, 3.88, 16.55], [-10.43, -1.7, 17.11], [-5.97, -6.72, 6.55], [-5.97, -4.37, 6.98], [-10.45, 1.85, 6.98], [-4.48, -5.03, 8.48], [-5.97, -6.73, 8.85], [-5.97, -4.46, 9.14], [-10.45, 0.62, 10.45], [-4.48, -5.06, 10.77], [-5.97, -6.76, 11.1], [-5.97, -5.64, 12.41], [-10.45, 0.6, 12.72], [-4.48, -5.07, 13.08], [-5.96, -7.91, 14.37], [-5.95, -5.63, 14.75], [-10.44, 0.59, 15.04], [-10.43, 1.71, 16.45], [-11.9, -0.02, 16.56], [-5.96, -5.63, 17.12], [-4.02, 3.32, 29.44], [-5.59, 3.13, 27.26], [-4.61, 1.81, 26.19], [-4.05, 3.33, 25.1], [-5.65, 3.15, 23.01], [-4.04, 3.35, 20.9], [-4.6, 1.83, 19.83], [-5.61, 3.17, 18.83], [-7.85, -2.92, 29.44], [-9.43, -3.11, 27.26], [-8.45, -4.42, 26.19], [-7.89, -2.91, 25.1], [-9.49, -3.08, 23.01], [-7.9, -2.9, 20.91], [-8.43, -4.41, 19.82], [-9.44, -3.06, 18.71], [-5.72, -1.22, 29.44], [-7.3, -1.41, 27.26], [-6.32, -2.72, 26.19], [-5.76, -1.21, 25.1], [-7.37, -1.37, 23.01], [-5.77, -1.18, 20.92], [-6.32, -2.73, 19.88], [-7.29, -1.39, 18.8], [-3.59, 0.48, 29.44], [-5.17, 0.29, 27.26], [-4.18, -1.02, 26.19], [-3.63, 0.49, 25.1], [-5.24, 0.33, 23.01], [-3.62, 0.49, 20.94], [-4.19, -1.03, 19.9], [-5.11, 0.3, 18.73], [-10.41, -1.78, 29.44], [-6.02, 5.96, 27.26], [-5.04, 4.64, 26.19], [-10.45, -1.77, 25.1], [-6.09, 5.98, 23.01], [-10.44, -1.77, 20.92], [-5.02, 4.68, 19.84], [-6.01, 5.95, 18.66], [-8.28, -0.08, 29.44], [-9.86, -0.27, 27.26], [-8.88, -1.59, 26.19], [-8.32, -0.07, 25.1], [-9.91, -0.25, 23.02], [-8.3, -0.04, 20.86], [-8.88, -1.56, 19.81], [-9.94, -0.28, 18.76], [-6.15, 1.62, 29.44], [-7.73, 1.43, 27.26], [-6.74, 0.11, 26.19], [-6.19, 1.63, 25.1], [-7.78, 1.44, 23.01], [-6.2, 1.64, 20.88], [-6.72, 0.13, 19.78], [-7.68, 1.49, 18.6], [-1.03, -0.65, 29.44], [-2.61, -0.84, 27.26], [-7.6, 5.78, 26.19], [-1.07, -0.64, 25.1], [-2.66, -0.81, 23.03], [-1.08, -0.67, 20.92], [-7.61, 5.75, 19.86], [-2.64, -0.91, 18.78], [-10.84, 1.05, 29.44], [-6.45, -7.07, 27.26], [-11.43, -0.46, 26.19], [-10.88, 1.06, 25.1], [-6.5, -7.06, 23.02], [-10.85, 1.03, 20.93], [-11.48, -0.47, 19.85], [-6.47, -7.04, 18.81], [-8.71, 2.75, 29.44], [-4.31, -5.37, 27.26], [-9.3, 1.24, 26.19], [-8.74, 2.76, 25.1], [-4.36, -5.37, 23.03], [-8.73, 2.73, 20.9], [-9.29, 1.24, 19.78], [-4.35, -5.4, 18.75], [-6.57, 4.45, 29.44], [-8.15, 4.26, 27.26], [-7.17, 2.94, 26.19], [-6.61, 4.46, 25.1], [-8.21, 4.27, 23.02], [-6.61, 4.47, 20.9], [-7.2, 2.98, 19.81], [-8.25, 4.3, 18.74], [-7.43, -5.75, 29.44], [-3.03, 1.99, 27.26], [-2.05, 0.68, 26.19], [-7.47, -5.74, 25.1], [-3.1, 2.02, 23.02], [-7.49, -5.74, 20.95], [-2.07, 0.66, 19.84], [-3.03, 2.02, 18.79], [-5.29, -4.05, 29.44], [-6.87, -4.24, 27.26], [-5.89, -5.56, 26.19], [-5.33, -4.04, 25.1], [-6.95, -4.21, 23.02], [-5.32, -4.06, 21.0], [-5.89, -5.59, 19.96], [-6.77, -4.3, 18.82], [-3.16, -2.35, 29.44], [-4.74, -2.54, 27.26], [-3.76, -3.86, 26.19], [-3.2, -2.34, 25.1], [-4.81, -2.5, 23.03], [-3.21, -2.35, 20.97], [-3.79, -3.89, 19.9], [-4.75, -2.57, 18.86]], "largest_force_eV_per_A": 0.04}, "run_times": ["structure search with the learned potential PET-MAD and D3 (256 atoms): 331 s on 16 vCPUs (AMD EPYC).", "r²SCAN+rVV10 relaxation of a slab in our DFT code, 3 runs (112 to 256 atoms): 116 to 787 s each on 16 vCPUs (Intel Xeon).", "r²SCAN+rVV10 single point of a slab in our DFT code, 3 runs (112 to 256 atoms): 87 to 708 s each on 16 vCPUs (Intel Xeon)."]}